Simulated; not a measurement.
{"formula": "FeNiGa2", "space_group": "P4/mmm", "property": "magnetic ground state among collinear orders", "method": {"name": "r²SCAN", "program": "dft", "known_error": "On metals of V to Ni other than oxides and halides in our tests, it told rightly whether a magnet has a net moment or is an antiferromagnet in 82 of 96, made strong magnets' net moments 14% too large on average, and gave moments to 13 of 22 that have no magnetic order. Its competing phases and elements may have used any of our builds. Put on one zero, their energies agreed within 0.13 meV per atom in nine of ten, but about one magnetic run in fifty ended in another state."}, "notes": ["The moments are spins alone, and a site's is that within a sphere whose radius is about 0.4 of its atom's shortest bond.", "r²SCAN puts the magnetic metals Cr, Fe and Co too low in energy beside many of their compounds, so one that has been made can seem unstable, most of all where that element is among its competing phases.", "Plain r²SCAN's moments in the antiferromagnetic metals that we tested were about right where the measured ones are large, but 1 to 2 μB too high where those are about 2 μB or less. Plain r²SCAN also gives moments, small or large, to many metals that have no magnetic order."], "caution": "Some of these results are doubtful; see the notes after them.", "structure": {"cell": {"a": 4.095, "c": 2.921}, "sites": [["Fe", "1a", 0, 0, 0], ["Ni", "1c", 0.5, 0.5, 0], ["Ga", "2e", 0, 0.5, 0.5]], "relaxed_in": "r²SCAN", "starting_structure": "a calculated one from the Alexandria database"}, "values": {"magnetic_order": "antiferromagnetic", "kind_of_order_is_decided_in_this_method": true, "net_moment_μB_per_formula_unit": 0.0, "site_moments_μB": {"Fe": [2.27, -2.27]}, "list_of_orders": [{"order": "the ground state's order (spins opposed in all of the Fe–Fe pairs at 2.92 Å and all at 4.09 Å)", "energy_meV_per_magnetic_atom": -204}, {"order": "spins opposed in all of the Fe–Fe pairs at 2.92 Å and none at 4.09 Å", "energy_meV_per_magnetic_atom": -44}, {"order": "spins opposed in all of the Fe–Fe pairs at 2.92 Å and half at 4.09 Å", "energy_meV_per_magnetic_atom": -34}, {"order": "parallel spins", "energy_meV_per_magnetic_atom": 0}]}, "ground_state": {"method": "r²SCAN", "program": "dft", "energy_above_hull_meV_per_atom": 99}, "notes_on_the_results": {"notes": ["By their coarse meshes of k-points, the list's energies can be several meV off.", "Spins are opposed in all of the Fe–Fe pairs at 2.92 Å and in all at 4.09 Å. The spins form alternating (111) layers, 2.1 Å apart.", "This is the lowest state found from 20 collinear starts. The list's distances and energies, per Fe, are from rougher runs with fewer k-points, on one structure close to the final one. With the two compared states relaxed and with the full k-points, this state lies 101 meV per Fe below parallel spins. The list leaves out further states, from +18.2 up."]}}